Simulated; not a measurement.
{"material": "amorphous Si₂Tb₂O₇ on InP", "family": "amorphous insulators on silicon, germanium and other cubic channels", "design": {"channel": "InP", "host": "Si", "guest": "Tb", "share": 0.5, "nitrogen": 0}, "what": "one periodic stack of amorphous Si₂Tb₂O₇ and InP(001), with two interfaces", "formula": "In48Tb26O103P40Si26", "method": "A stack is periodic, with two abrupt interfaces on InP(001), and has no native oxide, interlayer, hydrogen or fixed charge. Both of the channel's faces end in In. The insulator has just enough extra anions to take the electrons of the faces' cut bonds. The insulator was melted and quenched between the faces by the learned potential PET-MAD, with every mass set to 25 u, under restraints that keep the channel whole, its back bonds free of anions, the anions apart and the film unpolarised. Then r²SCAN relaxed it for up to about eight steps at one k-point, with the channel's inner planes held, and lined up the two sides by the potentials at their atoms. The insulator's edges are medians over 6 cells of the glass alone, which PET-MAD quenched and r²SCAN relaxed. They are from PBE0 with 1/ε∞ of exact exchange, in one snapshot of PET-MAD's zero-point and 300 K vibrations. The channel's edges are HSE06's at r²SCAN's lattice, with the valence edge raised as spin–orbit coupling raises r²SCAN's. The code is our DFT code, but for the channel's lattice and spin–orbit shift and the glass's ε∞, which are VASP's.", "check_against_measurements": {"summary": "This method failed its check, against internal photoemission from one group on 12 channels and photoemission from seven groups on silicon. Between channels, a change in the insulator's conduction edge over the channel's valence edge was 0.68 eV off (root mean square), where 0.5 was allowed and predicting no change gives 0.70. A change of insulator was 0.69 eV off for electrons, against 0.64, and 0.87 for holes, against 0.92. Without silica, both were about twice as far off as predicting no change. Against internal photoemission, the conduction edges of insulators other than silica lay 0.5 eV too low on silicon, on average, and 0.5 eV too high on germanium. Barriers for holes were 0.7 eV too high on average, and Al₂O₃'s and HfO₂'s on silicon 0.9 to 2.3 eV too high. Nine of the alloy channels weren't compared, SiGe among them. The channel's gap, which the barrier for electrons subtracts, is unchecked, as are the density, the permittivity and the bonds.", "properties": {}}, "known_limit": "Where our DFT code holds a lanthanide's 4f shell in the core, it uses pslibrary's PAW files with an added f projector. That projector was set by agreement with VASP, so a repeat in VASP isn't wholly independent.", "caveats": ["The potential feels no long-range field, and it sets where the ions near the interface end up, and so the interface's dipole. Melting eight pairs again in r²SCAN moved their mean barriers by up to 0.7 eV, and the standard errors leave that out.", "A stack has a gap if r²SCAN gives it over 0.3 eV at its one k-point. The others are averaged in, and the mean is unsound if they are the majority.", "The learned potential treated Tb as Y. DFT has Tb with its 4f shell in the core, so the edges leave out any 4f levels.", "By our own rule, a cell is partly crystallised if its cations' strongest Bragg peak is over half a perfect crystal's. Glassy ones have 0.15 to 0.4 of it, and some lie between.", "The hybrid's gaps of these glasses can miss those of real films by about 2 eV either way. Silica's is 9.9 eV against a measured 8.9 (Afanas'ev and Stesmans, 2000)."], "this_stack": {"electron_barrier_ev": 2.607, "hole_barrier_ev": 3.306, "r2scan_gap_at_one_k_point_ev": 1.792}, "mean_of_all_stacks": {"electron_barrier_ev": 3.261, "hole_barrier_ev": 2.652, "percent_with_a_gap": 100.0}, "partly_crystallised": false, "strongest_bragg_peak_of_the_cations": 0.177, "mean_atom_of_the_channel_faces": {"bonds_to_insulator_anions": 2.438, "bonds_to_insulator_cations": 0.125, "bonds_along_the_face": 0.0, "share_with_under_four_bonds": 0.0}, "largest_force_left_ev_angstrom": 0.065, "quench_ps": 13.8, "structure_from_learned_potential": {"lattice_angstrom": [[11.81, 0.0, 0.0], [0.0, 11.81, 0.0], [0.0, 0.0, 32.126]], "sites_fractional": [["In", 0.9957, 0.9911, 0.4418], ["In", 0.251, 0.2041, 0.4755], ["In", 0.0046, 0.4943, 0.4595], ["In", 0.2172, 0.7132, 0.465], ["In", 0.5213, 0.9957, 0.4616], ["In", 0.7703, 0.2714, 0.4657], ["In", 0.5214, 0.5254, 0.4698], ["In", 0.7609, 0.7486, 0.4406], ["P", 0.14, 0.3603, 0.422], ["P", 0.3788, 0.1147, 0.4188], ["P", 0.1343, 0.8585, 0.4115], ["P", 0.3686, 0.6165, 0.4196], ["P", 0.6253, 0.3817, 0.4199], ["P", 0.8646, 0.1343, 0.4113], ["P", 0.6253, 0.8796, 0.4062], ["P", 0.89, 0.6117, 0.4078], ["In", 0.0063, 0.2551, 0.3698], ["In", 0.2553, 0.9994, 0.3687], ["In", 0.0028, 0.7492, 0.3647], ["In", 0.2482, 0.4931, 0.3707], ["In", 0.4999, 0.2512, 0.3722], ["In", 0.7509, 0.0055, 0.3645], ["In", 0.4906, 0.7443, 0.3691], ["In", 0.7451, 0.4945, 0.3677], ["P", 0.125, 0.125, 0.3217], ["P", 0.375, 0.375, 0.3217], ["P", 0.125, 0.625, 0.3217], ["P", 0.375, 0.875, 0.3217], ["P", 0.625, 0.125, 0.3217], ["P", 0.875, 0.375, 0.3217], ["P", 0.625, 0.625, 0.3217], ["P", 0.875, 0.875, 0.3217], ["In", 0.0, 0.0, 0.2757], ["In", 0.25, 0.25, 0.2757], ["In", 0.0, 0.5, 0.2757], ["In", 0.25, 0.75, 0.2757], ["In", 0.5, 0.0, 0.2757], ["In", 0.75, 0.25, 0.2757], ["In", 0.5, 0.5, 0.2757], ["In", 0.75, 0.75, 0.2757], ["P", 0.125, 0.375, 0.2298], ["P", 0.375, 0.125, 0.2298], ["P", 0.125, 0.875, 0.2298], ["P", 0.375, 0.625, 0.2298], ["P", 0.625, 0.375, 0.2298], ["P", 0.875, 0.125, 0.2298], ["P", 0.625, 0.875, 0.2298], ["P", 0.875, 0.625, 0.2298], ["In", 0.0, 0.25, 0.1838], ["In", 0.25, 0.0, 0.1838], ["In", 0.0, 0.75, 0.1838], ["In", 0.25, 0.5, 0.1838], ["In", 0.5, 0.25, 0.1838], ["In", 0.75, 0.0, 0.1838], ["In", 0.5, 0.75, 0.1838], ["In", 0.75, 0.5, 0.1838], ["P", 0.125, 0.125, 0.1379], ["P", 0.375, 0.375, 0.1379], ["P", 0.125, 0.625, 0.1379], ["P", 0.375, 0.875, 0.1379], ["P", 0.625, 0.125, 0.1379], ["P", 0.875, 0.375, 0.1379], ["P", 0.625, 0.625, 0.1379], ["P", 0.875, 0.875, 0.1379], ["In", 0.9994, 0.9954, 0.0906], ["In", 0.2485, 0.2534, 0.093], ["In", 0.0012, 0.5005, 0.092], ["In", 0.2437, 0.7529, 0.0921], ["In", 0.4955, 0.008, 0.0951], ["In", 0.7479, 0.2513, 0.0907], ["In", 0.5046, 0.501, 0.0892], ["In", 0.7521, 0.7496, 0.0893], ["P", 0.1271, 0.3756, 0.0463], ["P", 0.3762, 0.1314, 0.0485], ["P", 0.1097, 0.8557, 0.0423], ["P", 0.377, 0.6384, 0.047], ["P", 0.6234, 0.3691, 0.041], ["P", 0.8822, 0.1305, 0.0455], ["P", 0.6322, 0.8999, 0.0512], ["P", 0.8825, 0.6199, 0.0428], ["In", 0.998, 0.2593, 0.9982], ["In", 0.2346, 0.004, 0.0122], ["In", 0.0246, 0.6944, 0.9876], ["In", 0.2619, 0.4984, 0.0057], ["In", 0.5014, 0.2265, 0.9929], ["In", 0.7421, 0.028, 0.0005], ["In", 0.4881, 0.7956, 0.0092], ["In", 0.7804, 0.4691, 0.9999], ["O", 0.9951, 0.2674, 0.581], ["Tb", 0.0116, 0.1347, 0.5353], ["O", 0.2308, 0.7827, 0.5236], ["O", 0.4218, 0.8122, 0.5658], ["Si", 0.2278, 0.1154, 0.7081], ["Si", 0.54, 0.1484, 0.7944], ["Tb", 0.1778, 0.5618, 0.896], ["O", 0.4539, 0.5188, 0.797], ["Si", 0.7543, 0.3556, 0.8355], ["O", 0.611, 0.1688, 0.4888], ["O", 0.2038, 0.1906, 0.5395], ["O", 0.0543, 0.2297, 0.8396], ["O", 0.0748, 0.9764, 0.9382], ["O", 0.6159, 0.68, 0.994], ["O", 0.2514, 0.2355, 0.6806], ["O", 0.8833, 0.4017, 0.4904], ["O", 0.1895, 0.1458, 0.9017], ["O", 0.6277, 0.3893, 0.8173], ["O", 0.6603, 0.1627, 0.9707], ["Tb", 0.3732, 0.8301, 0.6978], ["O", 0.0072, 0.0042, 0.7776], ["O", 0.6365, 0.6602, 0.4712], ["Tb", 0.5505, 0.4098, 0.7537], ["Si", 0.0881, 0.9166, 0.8038], ["O", 0.0935, 0.0936, 0.6978], ["O", 0.1345, 0.9605, 0.8482], ["Si", 0.6319, 0.4333, 0.5695], ["O", 0.6269, 0.9374, 0.5094], ["O", 0.0059, 0.6212, 0.6744], ["Si", 0.6672, 0.8792, 0.9225], ["O", 0.1505, 0.1402, 0.9842], ["O", 0.2295, 0.1529, 0.7589], ["Tb", 0.0376, 0.851, 0.8939], ["O", 0.2804, 0.6488, 0.8228], ["O", 0.4581, 0.1065, 0.9406], ["O", 0.5288, 0.3415, 0.9125], ["O", 0.6525, 0.9512, 0.8795], ["O", 0.7676, 0.5342, 0.6577], ["O", 0.9049, 0.9673, 0.5438], ["Tb", 0.5831, 0.7572, 0.5243], ["O", 0.7629, 0.2643, 0.8746], ["Tb", 0.9456, 0.362, 0.8982], ["O", 0.0919, 0.1033, 0.4763], ["Tb", 0.2952, 0.8402, 0.8504], ["O", 0.391, 0.9339, 0.8933], ["O", 0.2209, 0.4433, 0.7053], ["O", 0.8336, 0.1993, 0.5221], ["O", 0.4406, 0.363, 0.6918], ["O", 0.5303, 0.4594, 0.6022], ["O", 0.2387, 0.3711, 0.7795], ["O", 0.8324, 0.1378, 0.7279], ["Tb", 0.7785, 0.6761, 0.6003], ["O", 0.2055, 0.8723, 0.7819], ["O", 0.705, 0.7304, 0.685], ["Si", 0.4814, 0.793, 0.6122], ["O", 0.476, 0.749, 0.8214], ["O", 0.3586, 0.4679, 0.8942], ["O", 0.5526, 0.1678, 0.5649], ["Si", 0.08, 0.643, 0.5524], ["O", 0.0342, 0.8607, 0.6648], ["O", 0.6039, 0.7439, 0.5973], ["O", 0.1574, 0.5872, 0.965], ["O", 0.7715, 0.9289, 0.9485], ["O", 0.7752, 0.743, 0.8369], ["O", 0.8328, 0.307, 0.7982], ["Tb", 0.1091, 0.5223, 0.6274], ["Si", 0.7151, 0.5988, 0.6987], ["O", 0.975, 0.5537, 0.5709], ["O", 0.1938, 0.7336, 0.6978], ["Si", 0.629, 0.6339, 0.9482], ["O", 0.5409, 0.0152, 0.7923], ["O", 0.9415, 0.7356, 0.9333], ["O", 0.9969, 0.771, 0.5398], ["Si", 0.2504, 0.0959, 0.5722], ["Si", 0.0995, 0.1088, 0.9378], ["O", 0.5434, 0.1905, 0.8423], ["O", 0.6924, 0.0198, 0.609], ["O", 0.0896, 0.6144, 0.4982], ["Tb", 0.4577, 0.3646, 0.8486], ["O", 0.5475, 0.8605, 0.7188], ["Tb", 0.9484, 0.976, 0.7112], ["Si", 0.0584, 0.7431, 0.6889], ["Tb", 0.8705, 0.7203, 0.7818], ["O", 0.4042, 0.7009, 0.6362], ["O", 0.1857, 0.7502, 0.8917], ["O", 0.3944, 0.3988, 0.9749], ["O", 0.4041, 0.2626, 0.505], ["O", 0.7769, 0.7692, 0.5375], ["O", 0.7145, 0.3467, 0.5964], ["O", 0.6337, 0.1866, 0.6769], ["Si", 0.3089, 0.3661, 0.676], ["O", 0.5901, 0.3676, 0.527], ["O", 0.3123, 0.0131, 0.6995], ["Tb", 0.7119, 0.0684, 0.542], ["Si", 0.3371, 0.8654, 0.5296], ["O", 0.8119, 0.4666, 0.8564], ["O", 0.4762, 0.9092, 0.6383], ["O", 0.8834, 0.8609, 0.4722], ["Tb", 0.5132, 0.0894, 0.6277], ["Tb", 0.373, 0.5599, 0.5845], ["O", 0.0175, 0.7984, 0.8167], ["O", 0.4283, 0.2445, 0.7803], ["Si", 0.1438, 0.4179, 0.7466], ["O", 0.3664, 0.6941, 0.7515], ["O", 0.7419, 0.3441, 0.7127], ["Tb", 0.6254, 0.3827, 0.6567], ["O", 0.3423, 0.1258, 0.6067], ["Si", 0.165, 0.2462, 0.8688], ["O", 0.5154, 0.5657, 0.9346], ["Si", 0.2895, 0.2453, 0.7879], ["Tb", 0.9658, 0.1986, 0.7817], ["Tb", 0.6293, 0.1607, 0.9029], ["O", 0.9048, 0.3856, 0.9668], ["O", 0.4166, 0.8628, 0.4887], ["O", 0.4675, 0.59, 0.5272], ["O", 0.2864, 0.4282, 0.6316], ["O", 0.1948, 0.5577, 0.5653], ["Tb", 0.1764, 0.6943, 0.7658], ["O", 0.0419, 0.3269, 0.7398], ["Tb", 0.0391, 0.2022, 0.6405], ["Si", 0.7954, 0.9664, 0.6353], ["O", 0.0051, 0.3825, 0.6546], ["Si", 0.6789, 0.8468, 0.7121], ["O", 0.719, 0.5349, 0.5591], ["O", 0.3604, 0.9164, 0.9778], ["O", 0.9999, 0.5411, 0.8882], ["O", 0.076, 0.5328, 0.7578], ["Si", 0.4314, 0.9716, 0.9383], ["O", 0.1437, 0.3656, 0.8916], ["O", 0.5977, 0.5337, 0.7076], ["O", 0.9058, 0.05, 0.6421], ["Si", 0.5278, 0.2396, 0.5216], ["O", 0.6654, 0.7388, 0.9153], ["O", 0.7547, 0.9397, 0.6844], ["O", 0.991, 0.1947, 0.9348], ["O", 0.8445, 0.8481, 0.6165], ["Si", 0.7156, 0.2068, 0.7184], ["O", 0.2973, 0.9898, 0.5438], ["O", 0.5502, 0.8983, 0.9499], ["Si", 0.4493, 0.4442, 0.9315], ["Tb", 0.6251, 0.8601, 0.8184], ["O", 0.1008, 0.7118, 0.5996], ["O", 0.1241, 0.0558, 0.5928], ["Tb", 0.8364, 0.6291, 0.8898], ["O", 0.7446, 0.8433, 0.7573], ["O", 0.2835, 0.2413, 0.8388], ["Si", 0.4036, 0.6487, 0.7978], ["Tb", 0.9196, 0.4569, 0.7068], ["O", 0.8034, 0.587, 0.7374], ["O", 0.7366, 0.5498, 0.943], ["Tb", 0.8766, 0.3911, 0.5582], ["Si", 0.8868, 0.8395, 0.5223], ["O", 0.9989, 0.7779, 0.7339], ["Tb", 0.0314, 0.8827, 0.5982], ["O", 0.6262, 0.206, 0.7594]]}, "structure_after_r2scan": {"lattice_angstrom": [[11.81, 0.0, 0.0], [0.0, 11.81, 0.0], [0.0, 0.0, 32.126]], "sites_fractional": [["In", 0.9934, 0.9893, 0.441], ["In", 0.2466, 0.2033, 0.4744], ["In", 0.9998, 0.4931, 0.4594], ["In", 0.2095, 0.7109, 0.4653], ["In", 0.5176, 0.9913, 0.4617], ["In", 0.7673, 0.2692, 0.4655], ["In", 0.5144, 0.521, 0.4677], ["In", 0.7564, 0.7461, 0.4416], ["P", 0.1377, 0.3599, 0.4223], ["P", 0.3762, 0.1119, 0.4187], ["P", 0.1326, 0.8569, 0.4114], ["P", 0.3631, 0.617, 0.4193], ["P", 0.6232, 0.3792, 0.4194], ["P", 0.8618, 0.1326, 0.4113], ["P", 0.6228, 0.8777, 0.4062], ["P", 0.8865, 0.6112, 0.408], ["In", 0.0046, 0.2537, 0.3701], ["In", 0.2539, 0.998, 0.3685], ["In", 0.0006, 0.7475, 0.3647], ["In", 0.2458, 0.4918, 0.3705], ["In", 0.498, 0.2483, 0.3723], ["In", 0.7488, 0.0031, 0.3645], ["In", 0.4885, 0.7426, 0.3692], ["In", 0.7431, 0.4929, 0.3676], ["P", 0.125, 0.125, 0.3217], ["P", 0.375, 0.375, 0.3217], ["P", 0.125, 0.625, 0.3217], ["P", 0.375, 0.875, 0.3217], ["P", 0.625, 0.125, 0.3217], ["P", 0.875, 0.375, 0.3217], ["P", 0.625, 0.625, 0.3217], ["P", 0.875, 0.875, 0.3217], ["In", 0.0, 0.0, 0.2757], ["In", 0.25, 0.25, 0.2757], ["In", 0.0, 0.5, 0.2757], ["In", 0.25, 0.75, 0.2757], ["In", 0.5, 0.0, 0.2757], ["In", 0.75, 0.25, 0.2757], ["In", 0.5, 0.5, 0.2757], ["In", 0.75, 0.75, 0.2757], ["P", 0.125, 0.375, 0.2298], ["P", 0.375, 0.125, 0.2298], ["P", 0.125, 0.875, 0.2298], ["P", 0.375, 0.625, 0.2298], ["P", 0.625, 0.375, 0.2298], ["P", 0.875, 0.125, 0.2298], ["P", 0.625, 0.875, 0.2298], ["P", 0.875, 0.625, 0.2298], ["In", 0.0, 0.25, 0.1838], ["In", 0.25, 0.0, 0.1838], ["In", 0.0, 0.75, 0.1838], ["In", 0.25, 0.5, 0.1838], ["In", 0.5, 0.25, 0.1838], ["In", 0.75, 0.0, 0.1838], ["In", 0.5, 0.75, 0.1838], ["In", 0.75, 0.5, 0.1838], ["P", 0.125, 0.125, 0.1379], ["P", 0.375, 0.375, 0.1379], ["P", 0.125, 0.625, 0.1379], ["P", 0.375, 0.875, 0.1379], ["P", 0.625, 0.125, 0.1379], ["P", 0.875, 0.375, 0.1379], ["P", 0.625, 0.625, 0.1379], ["P", 0.875, 0.875, 0.1379], ["In", 0.999, 0.9962, 0.0906], ["In", 0.249, 0.2524, 0.0922], ["In", 0.9998, 0.5019, 0.0923], ["In", 0.2425, 0.7546, 0.0921], ["In", 0.4935, 0.0099, 0.0945], ["In", 0.7464, 0.2526, 0.0904], ["In", 0.5039, 0.5015, 0.0892], ["In", 0.7496, 0.7518, 0.0895], ["P", 0.1266, 0.379, 0.0465], ["P", 0.3705, 0.1267, 0.0465], ["P", 0.1068, 0.8556, 0.0416], ["P", 0.3768, 0.641, 0.0469], ["P", 0.6195, 0.3688, 0.0401], ["P", 0.8818, 0.132, 0.0448], ["P", 0.6315, 0.9022, 0.0503], ["P", 0.8784, 0.62, 0.0431], ["In", 0.9968, 0.2644, 0.9985], ["In", 0.2251, 0.0037, 0.0071], ["In", 0.0224, 0.6912, 0.989], ["In", 0.2616, 0.501, 0.0057], ["In", 0.496, 0.2266, 0.9923], ["In", 0.7393, 0.0315, 0.9995], ["In", 0.4835, 0.8008, 0.0088], ["In", 0.7763, 0.4712, 0.9995], ["O", 0.994, 0.2659, 0.5802], ["Tb", 0.0076, 0.131, 0.5348], ["O", 0.2218, 0.7842, 0.5232], ["O", 0.4103, 0.7941, 0.5666], ["Si", 0.2159, 0.1103, 0.7074], ["Si", 0.53, 0.1495, 0.7937], ["Tb", 0.1755, 0.5672, 0.8954], ["O", 0.4438, 0.517, 0.7968], ["Si", 0.7526, 0.3637, 0.8332], ["O", 0.6061, 0.1639, 0.4879], ["O", 0.2014, 0.1836, 0.5387], ["O", 0.0506, 0.2284, 0.837], ["O", 0.1002, 0.9863, 0.9439], ["O", 0.6101, 0.685, 0.9931], ["O", 0.235, 0.2313, 0.6796], ["O", 0.8802, 0.3992, 0.4903], ["O", 0.1903, 0.1539, 0.8997], ["O", 0.6244, 0.3937, 0.8161], ["O", 0.6558, 0.1649, 0.9699], ["Tb", 0.3609, 0.8232, 0.6968], ["O", 0.9895, 0.9981, 0.7791], ["O", 0.6297, 0.6557, 0.4702], ["Tb", 0.5441, 0.4075, 0.7525], ["Si", 0.0722, 0.9114, 0.8049], ["O", 0.0807, 0.0886, 0.6994], ["O", 0.12, 0.9606, 0.8485], ["Si", 0.6227, 0.431, 0.5676], ["O", 0.6234, 0.9318, 0.5094], ["O", 0.988, 0.6192, 0.6736], ["Si", 0.6655, 0.8861, 0.9211], ["O", 0.1584, 0.1609, 0.9839], ["O", 0.2244, 0.1487, 0.758], ["Tb", 0.0391, 0.8631, 0.9004], ["O", 0.2693, 0.6462, 0.824], ["O", 0.4526, 0.1107, 0.9388], ["O", 0.5276, 0.3453, 0.9114], ["O", 0.6491, 0.9566, 0.8779], ["O", 0.7534, 0.5333, 0.6568], ["O", 0.8984, 0.9649, 0.5435], ["Tb", 0.5766, 0.7508, 0.5241], ["O", 0.7611, 0.2712, 0.872], ["Tb", 0.9401, 0.3671, 0.8976], ["O", 0.0881, 0.104, 0.4751], ["Tb", 0.2879, 0.844, 0.8491], ["O", 0.392, 0.9348, 0.8912], ["O", 0.2048, 0.4415, 0.6999], ["O", 0.8289, 0.1992, 0.5226], ["O", 0.4269, 0.3574, 0.6896], ["O", 0.5179, 0.4544, 0.5992], ["O", 0.2319, 0.3694, 0.7737], ["O", 0.8218, 0.1386, 0.7267], ["Tb", 0.78, 0.6691, 0.5987], ["O", 0.1899, 0.8708, 0.7822], ["O", 0.6905, 0.7304, 0.6849], ["Si", 0.4765, 0.786, 0.6126], ["O", 0.4644, 0.7467, 0.8206], ["O", 0.3548, 0.4699, 0.8945], ["O", 0.5442, 0.1643, 0.5636], ["Si", 0.0688, 0.6414, 0.5529], ["O", 0.0221, 0.857, 0.6652], ["O", 0.5985, 0.7383, 0.5972], ["O", 0.1561, 0.5887, 0.9648], ["O", 0.7723, 0.9358, 0.9459], ["O", 0.7607, 0.7455, 0.8365], ["O", 0.831, 0.3169, 0.7955], ["Tb", 0.0996, 0.519, 0.6284], ["Si", 0.6987, 0.5983, 0.6973], ["O", 0.96, 0.5564, 0.5716], ["O", 0.1792, 0.7249, 0.6978], ["Si", 0.6261, 0.6393, 0.9474], ["O", 0.5254, 0.0165, 0.7919], ["O", 0.9404, 0.7397, 0.9352], ["O", 0.9898, 0.7693, 0.5407], ["Si", 0.2455, 0.0939, 0.5733], ["Si", 0.108, 0.1225, 0.9385], ["O", 0.5365, 0.1938, 0.8412], ["O", 0.684, 0.0182, 0.6086], ["O", 0.0804, 0.6144, 0.4988], ["Tb", 0.4519, 0.3681, 0.8474], ["O", 0.5349, 0.8608, 0.719], ["Tb", 0.9355, 0.9708, 0.7119], ["Si", 0.0441, 0.7383, 0.6889], ["Tb", 0.8554, 0.7158, 0.7816], ["O", 0.3995, 0.6965, 0.6383], ["O", 0.1834, 0.7587, 0.8935], ["O", 0.3946, 0.4033, 0.9746], ["O", 0.4001, 0.262, 0.5028], ["O", 0.7723, 0.764, 0.5356], ["O", 0.7053, 0.3463, 0.5955], ["O", 0.6239, 0.1863, 0.6763], ["Si", 0.2968, 0.3601, 0.6729], ["O", 0.5877, 0.3624, 0.525], ["O", 0.2979, 0.0069, 0.6977], ["Tb", 0.7061, 0.066, 0.5416], ["Si", 0.3317, 0.8606, 0.5311], ["O", 0.81, 0.4749, 0.8542], ["O", 0.4682, 0.9054, 0.6365], ["O", 0.8818, 0.8588, 0.4718], ["Tb", 0.5057, 0.0872, 0.6274], ["Tb", 0.3624, 0.5604, 0.5825], ["O", 0.0065, 0.791, 0.8175], ["O", 0.4218, 0.2454, 0.7784], ["Si", 0.1326, 0.4137, 0.7422], ["O", 0.3513, 0.6904, 0.7519], ["O", 0.7269, 0.3451, 0.7128], ["Tb", 0.61, 0.3819, 0.6551], ["O", 0.3346, 0.13, 0.608], ["Si", 0.1598, 0.2511, 0.866], ["O", 0.5148, 0.5691, 0.9328], ["Si", 0.283, 0.2461, 0.785], ["Tb", 0.9579, 0.1968, 0.7799], ["Tb", 0.6275, 0.1655, 0.9017], ["O", 0.9004, 0.387, 0.9661], ["O", 0.4133, 0.8604, 0.4909], ["O", 0.4571, 0.5832, 0.525], ["O", 0.2759, 0.4202, 0.6283], ["O", 0.1809, 0.5535, 0.5651], ["Tb", 0.1611, 0.6907, 0.7666], ["O", 0.0333, 0.3202, 0.7359], ["Tb", 0.0277, 0.201, 0.6414], ["Si", 0.786, 0.9639, 0.6348], ["O", 0.9845, 0.3815, 0.6527], ["Si", 0.6661, 0.8466, 0.7117], ["O", 0.7067, 0.5348, 0.5574], ["O", 0.358, 0.9181, 0.9753], ["O", 0.9959, 0.5457, 0.8895], ["O", 0.0633, 0.5262, 0.7551], ["Si", 0.4299, 0.9752, 0.9364], ["O", 0.1374, 0.3706, 0.8882], ["O", 0.5809, 0.5328, 0.7051], ["O", 0.8962, 0.0478, 0.6417], ["Si", 0.5226, 0.236, 0.5201], ["O", 0.6612, 0.7455, 0.915], ["O", 0.7428, 0.9384, 0.6838], ["O", 0.992, 0.1958, 0.9341], ["O", 0.8353, 0.8463, 0.6159], ["Si", 0.7049, 0.2068, 0.7177], ["O", 0.2981, 0.9835, 0.5485], ["O", 0.5508, 0.9081, 0.9491], ["Si", 0.4481, 0.4474, 0.9309], ["Tb", 0.6128, 0.8606, 0.8179], ["O", 0.0932, 0.7091, 0.6003], ["O", 0.1185, 0.0545, 0.5933], ["Tb", 0.8342, 0.6373, 0.8896], ["O", 0.7334, 0.8436, 0.7566], ["O", 0.2773, 0.2481, 0.8359], ["Si", 0.3912, 0.6457, 0.7979], ["Tb", 0.9029, 0.4534, 0.7069], ["O", 0.7836, 0.5845, 0.7371], ["O", 0.7353, 0.5567, 0.9426], ["Tb", 0.8695, 0.3862, 0.5582], ["Si", 0.8812, 0.8377, 0.5218], ["O", 0.9866, 0.7739, 0.7342], ["Tb", 0.0248, 0.8821, 0.5986], ["O", 0.6188, 0.2047, 0.7593]]}, "definitions": "The barrier for holes is the channel's valence edge less the insulator's, and that for electrons is the insulator's conduction edge less the channel's. By our own rule, the glass's valence edge passes over one filled level for every 20 anions, which in oxides usually puts it 0.2 to 0.7 eV under the highest, and with nitrogen can put it further. Its conduction edge passes over up to as many empty levels that are spread over fewer than ten atoms.", "run_times": ["r²SCAN and HSE06 on the channel's crystal in our DFT code (8 atoms): 28 s on 16 vCPUs (AMD EPYC).", "melt, quench and vibrations of the glass with PET-MAD, 6 runs (110 atoms): 1,655 to 3,302 s each on 4 vCPUs (AMD EPYC).", "r²SCAN relaxation of the glass in our DFT code, 6 runs (110 atoms): 213 to 869 s each on 16 vCPUs (AMD EPYC, Intel Xeon).", "levels of the glass in our DFT code, once with HSE06 and twice with dielectric-dependent PBE0, 6 runs (110 atoms): 219 to 631 s each on 16 vCPUs (AMD EPYC, Intel Xeon).", "melt and quench of the insulator on the channel with PET-MAD, 10 runs (243 atoms): 1,167 to 7,077 s each on 16 vCPUs (AMD EPYC).", "r²SCAN relaxation of the stack in our DFT code, 10 runs (243 atoms): 232 to 1,166 s each on 16 vCPUs (Intel Xeon)."]}